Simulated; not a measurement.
{"molecule": "Al(NEt2)", "what": "The cross section and rate for the ionisation of (diethylamido)aluminium by electrons, with its polarisability, in the gas", "formula": "C4H10AlN", "ligands": {"NEt2": "diethylamido"}, "about": "Each species is calculated as one molecule in vacuum, in its lowest form found. Molecules are chosen to fill series, and some have never been made.", "series": ["The ions of M(NEt2), in the gas", "The ions of AlX, in the gas", "The ions of AlHₙ(NEt2), in the gas", "The ions of AlMeₙ(NEt2), in the gas", "The ions of AlClₙ(NEt2), in the gas", "The ions of Al(NEt2)ₙ, in the gas"], "method": {"structure": "The lowest form found of the neutral, a singlet, from starts that the learned potential OrbMol-v2 proposed. It was relaxed in ωB97X-D3(BJ), in PySCF.", "cross_section": "The binary-encounter-Bethe (BEB) model of Kim and Rudd (Phys. Rev. A 50, 3954), a formula with no fitted constant, on the binding and kinetic energies of Hartree–Fock orbitals from PySCF 2.15.1. Those are in def2-TZVP. The level with the largest share (96%) of the orbital that ωB97X-D3(BJ)'s ion lacks is moved to ωB97M-V's vertical ionisation energy, as is any that lies above that, and the others keep Hartree–Fock's energies, which are often too deep. The rates depend strongly on those levels, so they're rougher than the peak. It's the total over all the ions that a collision gives, but leaves out excitation followed by autoionisation. Orbitals of like energies are listed together. Atoms beyond Ne have that basis uncontracted, and SBKJC core potentials, after Huo and Kim (Chem. Phys. Lett. 319, 576). Ionisation from those cores is left out.", "on_G₀W₀'s_levels": "The same sum, on ωB97X-D3(BJ)'s orbitals in that basis, with their binding energies from PySCF's G₀W₀ (density-fitted, by analytic continuation), and with no level moved. Each estimates a band of the photoelectron spectrum, without spin–orbit coupling, though beyond about 20 eV a real band often breaks up into satellites. Levels that DFT puts deeper than 40 eV only keep DFT's energies, and are marked so. A level's make-up is Löwdin's, in the free atoms' orbitals.", "dipole_and_polarisability": "ωB97M-V without its VV10 term, in PySCF, with all electrons in x2c-TZVPPall and diffuse functions. The polarisability is the electronic part alone, from the dipole in small static fields."}, "checks_against_measurements": ["On 13 measured peak cross sections of main-group molecules (etchants, CO2 and halides of Si, Ga, Ge and Sn), BEB on Hartree–Fock's levels is off by a mean of 1.54 Å² (20.6%), and it misses the limits that were set beforehand (20% in values, 50% in their differences, and 85% of those with the right sign). Its mean signed error is -9.8%, and its largest is 3.71 Å². Its differences between related molecules are 38% off, and 10 of the 11 that are clearly not zero have the right sign. On those 13, BEB on G₀W₀'s levels is off by 22.7%, and misses the limits too. On 7 more (alcohols, oxides of nitrogen and C2H2), which are too few to judge, the two are off by 12.5% and 20.6%, or 16.1% and 19.5% with a rough value for SiMe4.", "The rates, and the cross sections away from the peak, aren't checked.", "On 240 measured photoelectron bands up to 20 eV, of 50 small closed-shell molecules with no metal (matched in order), G₀W₀ is off by a mean of 0.24 eV (1.6%) and at most 1.0 eV, which passes the limit of 3% that was set beforehand. On 58 measured first bands of closed shells, many with heavy atoms, G₀W₀ is off by a mean of 0.15 eV (1.3%) and at most 0.5 eV, which passes the limit of 3% that was set beforehand. Radicals' aren't checked.", "On 16 measured polarisabilities (of hydrides, halides, three metallocenes and OsO4), ωB97M-V is off by a mean of 0.31 Å³ (3.6%), which passes the limit of 6% that was set beforehand, as do its trends. It had no case like this one, so this counts as unchecked."], "vertical_ionisation_energy_eV": {"ωB97M-V": 7.9, "PBE0-D3(BJ)": 7.71, "r²SCAN-D4": 7.57, "B2GP-PLYP-D3(BJ)": 7.74, "CCSD(T)": 7.89}, "Hartree–Fock_orbitals_[binding_eV,kinetic_eV,electrons]": [[7.8, 12.8, 2, "moved to the ionisation energy"], [9.3, 37.2, 2], [13.1, 40.2, 2], [13.2, 29.1, 2], [13.3, 32.6, 2], [14.1, 29.4, 4], [15.1, 28.2, 2], [16.1, 33.5, 2], [16.4, 24.7, 2], [17.3, 29.5, 2], [17.5, 24.1, 2], [21.9, 34.3, 2], [22.7, 37.1, 2], [26.2, 38.5, 2], [28.1, 35.8, 2], [32.2, 44.9, 2], [305.8, 435.9, 8], [422.3, 601.9, 2]], "BEB_cross_section_Å²": {"8 eV": 0.0377, "10 eV": 0.913, "12 eV": 1.89, "15 eV": 3.5, "20 eV": 6.99, "30 eV": 11.9, "50 eV": 15.7, "70 eV": 16.3, "100 eV": 15.6, "200 eV": 12.1, "500 eV": 6.96, "1000 eV": 4.19}, "its_peak": {"eV": 68, "Å²": 16.3}, "BEB_rate_coefficient_for_Maxwellian_electrons_m³_per_s": {"kT = 2 eV": {"value": 1e-15, "with_the_methods'_highest_and_lowest_ionisation_energies": [1e-15, 1.2e-15]}, "kT = 3 eV": {"value": 5.7e-15, "with_the_methods'_highest_and_lowest_ionisation_energies": [5.7e-15, 6.4e-15]}, "kT = 5 eV": {"value": 2.9e-14, "with_the_methods'_highest_and_lowest_ionisation_energies": [2.9e-14, 3.1e-14]}, "kT = 10 eV": {"value": 1.3e-13, "with_the_methods'_highest_and_lowest_ionisation_energies": [1.3e-13, 1.3e-13]}}, "on_G₀W₀'s_levels": {"G₀W₀_levels_[binding_eV,kinetic_eV,electrons,make-up]": [[8.0, 15.7, 2, "58% Al 3s, 24% Al 3p"], [8.4, 37.4, 2, "67% N 2p"], [12.2, 41.1, 2, "69% C 2p"], [12.4, 30.9, 4, "43% C 2p, 32% H 1s"], [13.3, 30.1, 4, "54% C 2p, 38% H 1s"], [14.2, 29.1, 2, "54% C 2p, 35% H 1s"], [14.8, 33.6, 2, "58% C 2p, 23% N 2p"], [15.4, 25.2, 2, "65% C 2p, 31% H 1s"], [16.0, 30.1, 2, "57% C 2p, 20% N 2p"], [16.2, 24.4, 2, "59% C 2p, 25% H 1s"], [19.5, 34.8, 2, "29% C 2p, 26% H 1s"], [20.3, 38.4, 2, "39% C 2s, 33% H 1s"], [23.0, 39.5, 2, "43% C 2s, 28% H 1s"], [24.6, 36.7, 2, "57% C 2s, 25% H 1s"], [27.3, 45.3, 2, "38% N 2s, 31% C 2s"], [279.9, 435.5, 8, "99% C 1s", "DFT's"], [391.2, 601.4, 2, "100% N 1s", "DFT's"]], "BEB_cross_section_Å²": {"10 eV": 0.97, "12 eV": 1.94, "15 eV": 3.99, "20 eV": 8.02, "30 eV": 13.5, "50 eV": 17.5, "70 eV": 18.1, "100 eV": 17.2, "200 eV": 13.2, "500 eV": 7.59, "1000 eV": 4.56}, "its_peak": {"eV": 66, "Å²": 18.1}, "BEB_rate_coefficient_for_Maxwellian_electrons_m³_per_s": {"kT = 2 eV": 1.1e-15, "kT = 3 eV": 6.3e-15, "kT = 5 eV": 3.2e-14, "kT = 10 eV": 1.4e-13}, "agreement": "Its first level, at 8.00 eV, is 1% above ωB97M-V's vertical ionisation energy. Its peak is 11% above that on Hartree–Fock's levels, and its rate at kT = 3 eV is 10% above theirs."}, "in_ωB97M-V": {"dipole_moment_D": 1.42, "mean_polarisability_Å³": 15.0}, "atoms_in_ωB97X-D3(BJ)_Å": "Al 0.000 0.000 0.000; C 0.794 2.932 -0.261; C -0.338 2.600 -1.227; N -0.749 1.208 -1.135; C -1.830 0.895 -2.057; C -2.264 -0.563 -1.962; H 0.492 2.756 0.786; H 1.689 2.319 -0.467; H 1.090 3.988 -0.346; H -1.200 3.266 -1.020; H -0.015 2.835 -2.261; H -2.703 1.549 -1.856; H -1.519 1.116 -3.098; H -3.081 -0.779 -2.667; H -2.627 -0.809 -0.949; H -1.430 -1.246 -2.202", "run_times": ["ωB97X-D3(BJ) relaxations of a neutral species, with its vibrations, and its single points in four functionals and with spin–orbit coupling, and its ions at that structure, its Hartree–Fock orbitals and its dipole in small fields, in PySCF (16 atoms): 523 s on 8 vCPUs (AMD EPYC).", "ωB97X-D3(BJ) single points of a neutral and its cation, with the neutral's Hartree–Fock orbitals and G0W0 levels, in PySCF (16 atoms): 115 s on 4 vCPUs (Intel Xeon)."]}